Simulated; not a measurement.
{"material": "amorphous SiO₂", "defect": "interstitial Ni", "method": "These results are calculated by density functional theory, in the hybrid HSE06 unless a key names another functional. The film is modelled by 6 periodic cells, with no surface, which were chosen from 12 for a low energy, a wide gap and few dangling bonds. First the learned potential PET-MAD-S 1.6 quenched them from the melt at about 80 K/ps, with springs to keep hot anions from pairing. r²SCAN then aged each by keeping whichever of over 100 local disturbances lowered it, and r²SCAN+rVV10 relaxed it to zero stress. Plain r²SCAN then relaxed its atoms once more. Each site is a random hollow of a cell. The film only relaxes about the defect, and isn't melted or annealed with it, so an impurity that was there during growth may be bonded otherwise. The search can move the defect by a bond or more, and to another place at each charge. Our plane-wave PAW DFT code relaxed each charge at fixed volume and spin, first in r²SCAN (500 eV) from distorted starts and from the neighbouring charges' structures, and then in HSE06 (450 eV) from the best of those, at the k-point (¼, ¼, ¼), with Γ too for the band edges. Spin–orbit coupling and zero-point motion are left out. Charged cells have Kumagai and Oba's correction, and vertical levels that of Gake et al., both in our own code, with the film's dielectric constants from perturbation theory in r²SCAN, at Γ in one to three of its cells. A carrier that is trapped away from the defect gets a point charge of its own, even in a neutral cell. Where such a neutral has one pair and no spin, the defect's point charge is shifted by the dipole of the ions' moves. With a distant carrier the correction is rough, and can be off by more than the error stated below.", "known_error": "In our tests, mostly on vacancies, H and main-group guests in oxides and nitrides, a site's thermodynamic level in HSE06 moved by 0.05 eV in VASP at the same structures (root mean square), by 0.2 in a cell four times as large, and by 0.2 with 60% more starts, which moved a mean of six sites by 0.1. Most hardly moved, and a few by 1 eV or more. Those starts moved HSE06's vertical levels by 0.4 eV, and formation energies in both HSE06 and r²SCAN by 0.2, apart from two sites in Si₃N₄. Where we compared them, HSE06's gaps of such cells lay from about 1.5 eV under measured ones (SiO₂ and AlN) to about 1 over (Nb₂O₅), so whether a level near an edge is in a real film's gap isn't settled.", "check_against_measurements": "In HSE06, eleven vertical levels in amorphous oxides were 0.9 eV from measured absorption, photoemission and detrapping energies (root mean square), which misses our bar of 0.6, though an absorption also has the attraction that these leave out. The error in a change was 1.2 eV, against 2.1 for predicting none. HSE06's thermodynamic levels in two silicate glasses failed against redox potentials in melts: under 80% of pairs were in order, and changes were worse than predicting none. A melt compensates each charge and these cells don't, and the errors follow the defect's charge, by about 1 eV for each unit.", "warnings": ["Some of these results are doubtful; see the notes after them."], "definitions": "A level is the Fermi level at which two relaxed charges are equal in energy, whatever barrier lies between them. A vertical level keeps the atoms of its first charge, and has no attraction between electron and hole. Each method's edges are its own highest filled and lowest empty levels of the same cell with nothing added. They can be tail states, and they and the film's own traps can lie on the miscoordinated atoms that a fast quench leaves. U is the level at which a charge gains an electron less that at which it loses one. It is given only at sites where every carrier is on or beside the defect, and the spin on the Ni changes in both steps with no bond between anions made or broken, so its mean needn't be the difference of the mean levels. A carrier counts as spread if under about half of it lies in a sphere of 15 atoms' volume. So small a cell can't hold a shallow, hydrogen-like state. A state with no unpaired electron is spin-restricted. Some vertical levels' final states were also tried with two unpaired electrons, of parallel or opposed spins, and the lowest that is on or beside the defect counts. Each method has its own state of each charge, which is the lowest that it found before any correction, except that one with a spread carrier has to be 0.7 eV lower to count, and one with a carrier trapped elsewhere 0.5 eV. Charges that weren't tried can be lower, as the film itself can trap further carriers. A bond is any contact within 0.45 Å of the covalent radii's sum that no third atom bridges at over 80°. But two cations, or two anions, that have two N or O neighbours in common count as bonded only if they share a filled orbital near the gap. Formation energies have the Fermi level at the method's own valence edge, and exchange atoms with fcc Ni. They leave out what the glass itself gained, where undoing the defect shows a gain. If the Ni held all the change, its formal valence would be the charge. An atom's spin or share is that in its Voronoi cell. Where a state lists contacts between the film's cations, two that have an N or O neighbour in common appear only if they share a filled orbital near the gap. A real bond can be missing from that list.", "charges_tried": ["+2", "+1", "0"], "charges_left_out_as_too_large_for_the_cell": ["+4", "+3"], "site": "2 of 6", "place_angstrom": [4.64, 5.26, 6.92], "the_host_cells_atoms_by_number_of_bonds_in_r2scan": {"O": {"2": 72}, "Si": {"4": 36}}, "structure_before_relaxing_made_from_the_r2scan_host": {"lattice_angstrom": [[11.727, 0.015, -0.007], [0.015, 11.403, 0.171], [-0.007, 0.171, 11.573]], "positions_angstrom": {"O1": [3.82, 2.45, 1.67], "O2": [4.86, 1.62, 11.24], "O3": [5.85, 9.45, 1.54], "O4": [7.17, 10.68, 3.38], "O5": [0.85, 3.22, 7.81], "O6": [8.36, 8.76, 2.03], "O7": [6.43, 3.31, 5.99], "O8": [9.11, 4.17, 11.43], "O9": [11.18, 3.27, 10.03], "O10": [3.22, 9.47, 1.35], "O11": [8.32, 3.77, 4.19], "O12": [1.16, 5.36, 11.24], "O13": [7.91, 1.78, 7.53], "O14": [8.79, 6.46, 0.84], "O15": [11.63, 5.28, 2.88], "O16": [5.78, 6.83, 11.23], "O17": [3.09, 5.37, 9.44], "O18": [7.32, 2.04, 10.7], "O19": [3.64, 5.29, 0.4], "O20": [8.17, 5.28, 6.36], "O21": [9.35, 11.15, 6.89], "O22": [2.46, 0.52, 0.26], "O23": [4.16, 6.84, 4.23], "O24": [1.59, 3.27, 2.78], "O25": [9.71, 1.6, 11.51], "O26": [4.35, 0.02, 2.32], "O27": [10.11, 4.2, 7.78], "O28": [1.82, 3.36, 5.32], "O29": [9.74, 2.1, 5.67], "O30": [3.39, 2.97, 7.4], "O31": [10.5, 1.63, 8.13], "O32": [2.71, 7.66, 7.98], "O33": [7.91, 6.12, 9.99], "O34": [2.26, 5.29, 6.94], "O35": [10.15, 9.5, 11.03], "O36": [11.37, 3.28, 1.02], "O37": [10.45, 6.17, 10.46], "O38": [9.48, 6.71, 3.33], "O39": [6.07, 1.78, 3.05], "O40": [0.41, 8.67, 6.94], "O41": [2.91, 10.07, 10.35], "O42": [8.49, 11.21, 10.05], "O43": [2.39, 10.21, 7.74], "O44": [5.48, 5.63, 2.1], "O45": [10.49, 5.0, 5.21], "O46": [3.56, 0.79, 8.89], "O47": [9.61, 8.83, 5.98], "O48": [8.69, 1.38, 3.32], "O49": [3.83, 4.37, 3.79], "O50": [10.86, 8.05, 1.54], "O51": [5.88, 4.16, 11.47], "O52": [2.65, 8.63, 5.55], "O53": [0.72, 6.24, 8.84], "O54": [0.58, 7.9, 10.9], "O55": [0.8, 9.96, 0.5], "O56": [4.88, 9.89, 8.46], "O57": [7.2, 9.56, 7.13], "O58": [11.51, 7.32, 4.8], "O59": [6.25, 5.4, 4.52], "O60": [7.83, 11.16, 0.94], "O61": [7.63, 8.71, 10.56], "O62": [7.03, 0.81, 5.27], "O63": [10.34, 6.71, 7.13], "O64": [10.8, 2.86, 3.47], "O65": [5.33, 1.24, 7.14], "O66": [3.54, 1.84, 4.09], "O67": [5.32, 2.93, 9.14], "O68": [4.46, 9.29, 3.81], "O69": [5.12, 8.33, 6.26], "O70": [9.31, 9.15, 8.58], "O71": [6.15, 7.63, 8.66], "O72": [2.7, 3.19, 10.94], "Si73": [8.33, 0.85, 11.11], "Si74": [0.28, 6.41, 10.38], "Si75": [0.06, 3.68, 2.53], "Si76": [5.88, 2.74, 10.65], "Si77": [4.47, 9.85, 2.3], "Si78": [10.8, 6.07, 4.03], "Si79": [5.82, 8.86, 7.63], "Si80": [11.47, 8.79, 0.22], "Si81": [9.37, 1.3, 7.03], "Si82": [6.67, 1.8, 6.49], "Si83": [3.46, 10.57, 8.91], "Si84": [10.33, 3.1, 11.4], "Si85": [8.88, 9.63, 10.06], "Si86": [6.84, 7.34, 10.1], "Si87": [11.11, 3.1, 8.43], "Si88": [3.4, 1.83, 0.23], "Si89": [8.82, 9.66, 7.13], "Si90": [2.02, 8.8, 7.04], "Si91": [7.33, 9.98, 1.93], "Si92": [4.92, 5.55, 3.63], "Si93": [2.36, 10.31, 0.25], "Si94": [4.12, 8.26, 4.99], "Si95": [10.93, 7.91, 6.2], "Si96": [4.49, 1.52, 2.82], "Si97": [7.23, 0.81, 3.68], "Si98": [7.3, 4.45, 5.26], "Si99": [9.41, 2.56, 4.17], "Si100": [9.04, 5.75, 11.09], "Si101": [2.69, 3.24, 3.97], "Si102": [2.24, 6.15, 8.3], "Si103": [2.64, 4.81, 10.9], "Si104": [4.38, 2.0, 8.19], "Si105": [9.36, 7.51, 1.93], "Si106": [5.25, 5.38, 0.51], "Si107": [9.77, 5.28, 6.65], "Si108": [2.07, 3.68, 6.87], "Ni109": [4.64, 5.26, 6.92]}}, "gap_in_hse06_ev": 7.51, "gap_in_r2scan_ev": 6.36, "levels": [{"charges": "+2/+1", "above_valence_edge_in_hse06_ev": 2.11, "below_conduction_edge_in_hse06_ev": 5.4, "above_valence_edge_in_r2scan_ev": 1.34}, {"charges": "+1/0", "above_valence_edge_in_hse06_ev": 5.55, "below_conduction_edge_in_hse06_ev": 1.96, "above_valence_edge_in_r2scan_ev": 4.14}], "vertical_levels": [{"from_charge": "+2", "to_charge": "+1", "above_valence_edge_in_hse06_ev": 3.29, "below_conduction_edge_in_hse06_ev": 4.22}, {"from_charge": "+1", "to_charge": "+2", "above_valence_edge_in_hse06_ev": 0.87, "below_conduction_edge_in_hse06_ev": 6.64}, {"from_charge": "+1", "to_charge": "0", "above_valence_edge_in_hse06_ev": 7.08, "below_conduction_edge_in_hse06_ev": 0.43}, {"from_charge": "0", "to_charge": "+1", "above_valence_edge_in_hse06_ev": 3.96, "below_conduction_edge_in_hse06_ev": 3.56}], "u_by_charge_in_hse06_ev": {"+1": 3.44}, "states_in_hse06": [{"charge": "+2", "unpaired_electrons": 2, "carriers": "on or beside the defect", "lowest_of_the_charges_tried_at_fermi_levels": "below 2.11 eV", "formation_energy_in_r2scan_ev": -1.76, "correction_included_in_hse06_ev": 2.03, "bonds_of_the_added_Ni": "O at 2.04, O at 2.04, O at 2.04, O at 2.05 Å", "atoms_with_most_spin": [{"atom": "Ni109", "spin": 1.81}], "unpaired_electrons_tried_in_either_method": [0, 2], "starts": {"HSE06": 1, "r²SCAN": 16}, "largest_force_ev_per_angstrom": 0.025, "relaxed_positions_of_atoms_that_moved_over_0.15_angstrom": {"O1": [3.69, 2.25, 1.77], "O5": [0.78, 3.38, 7.75], "O23": [3.9, 6.59, 4.45], "O24": [1.49, 3.12, 2.8], "O26": [4.15, -0.19, 2.61], "O28": [1.82, 3.59, 5.28], "O34": [2.22, 5.44, 6.88], "O38": [9.62, 6.83, 3.4], "O39": [5.92, 1.64, 3.09], "O43": [2.51, 10.24, 7.62], "O48": [8.55, 1.41, 3.29], "O49": [3.75, 4.28, 3.64], "O52": [2.62, 8.38, 5.58], "O58": [11.75, 7.09, 4.95], "O64": [10.66, 2.89, 3.38], "O66": [3.43, 1.78, 4.2], "O68": [4.48, 8.89, 3.65], "Si96": [4.35, 1.34, 2.93], "Ni109": [1.97, 6.48, 5.14]}}, {"charge": "+1", "unpaired_electrons": 1, "carriers": "on or beside the defect", "lowest_of_the_charges_tried_at_fermi_levels": "above 2.11 eV and below 5.55 eV", "formation_energy_in_r2scan_ev": -0.42, "correction_included_in_hse06_ev": 0.58, "bonds_of_the_added_Ni": "O at 2.07, O at 2.11, O at 2.14 Å", "atoms_with_most_spin": [{"atom": "Ni109", "spin": 0.97}], "other_minima": [{"uncorrected_energy_over_this_in_hse06_ev": 0.27, "unpaired_electrons": 1}], "unpaired_electrons_tried_in_either_method": [1, 3], "starts": {"HSE06": 2, "r²SCAN": 15}, "largest_force_ev_per_angstrom": 0.024, "relaxed_positions_of_atoms_that_moved_over_0.15_angstrom": {"O1": [3.67, 2.29, 1.75], "O23": [3.89, 6.67, 4.47], "O26": [4.17, -0.17, 2.58], "O39": [5.92, 1.67, 3.05], "O44": [5.3, 5.7, 2.15], "O48": [8.54, 1.42, 3.29], "O52": [2.72, 8.77, 5.51], "O58": [11.66, 7.17, 4.87], "O64": [10.65, 2.89, 3.39], "O66": [3.45, 1.76, 4.18], "O68": [4.61, 8.91, 3.65], "Si92": [4.79, 5.49, 3.68], "Si96": [4.35, 1.37, 2.9], "Ni109": [1.88, 6.47, 5.1]}}, {"charge": "0", "unpaired_electrons": 0, "carriers": "on or beside the defect", "lowest_of_the_charges_tried_at_fermi_levels": "above 5.55 eV", "formation_energy_in_r2scan_ev": 3.72, "bonds_of_the_added_Ni": "O at 1.90, O at 1.90 Å", "other_minima": [{"uncorrected_energy_over_this_in_hse06_ev": 0.33, "unpaired_electrons": 2}], "unpaired_electrons_tried_in_either_method": [0, 2], "starts": {"HSE06": 3, "r²SCAN": 24}, "largest_force_ev_per_angstrom": 0.025, "relaxed_positions_of_atoms_that_moved_over_0.15_angstrom": {"O40": [0.41, 8.82, 6.99], "Ni109": [1.18, 6.28, 5.74]}}], "notes_on_the_results": {"warnings": ["HSE06 often shares a hole between two O in silica, as at five of our six sites of Al there, where spin resonance finds it on one."]}}